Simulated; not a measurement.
{"formula": "Zn(H2PO2)2", "space_group": "Pmma", "property": "band gap", "method": {"name": "HSE06, without phonons or spin–orbit coupling, but for the values that name the coupling", "program": "dft"}, "notes": ["HSE06's band edges were sought on its k-mesh, at points where the ground state's bands lie at or near their edges, and where its own levels pointed to a narrower gap. So a place that symmetry doesn't fix is usually taken from those bands, and is only rough.", "Coordinates of k are in the reciprocal axes of the conventional cell."], "values": {"band_gap_eV": 5.76, "gap_type": "indirect", "valence_top_at": "zone-boundary point k = (0, 0, 0.5)", "conduction_bottom_at": "Γ", "least_direct_gap_eV": 5.95, "least_direct_gap_at": "near k = (0, 0, 0.12)", "band_gap_with_spin_orbit_eV": 5.76}, "structure": {"cell": {"a": 6.372, "b": 5.358, "c": 7.234}, "sites": [["Zn", "2a", 0, 0, 0], ["H", "4j", 0.0736, 0.5, 0.2624], ["H", "4k", 0.25, 0.2074, 0.5], ["P", "2e", 0.25, 0, 0.6196], ["P", "2f", 0.25, 0.5, 0.1456], ["O", "4i", 0.0461, 0, 0.7271], ["O", "4k", 0.25, 0.2612, 0.0318]], "relaxed_in": "r²SCAN+rVV10", "starting_structure": "a calculated one from the Materials Project"}, "ground_state": {"method": "r²SCAN+rVV10", "program": "dft", "energy_above_hull_meV_per_atom": 47, "band_gap_eV": 4.64, "magnetic_order": "none"}, "notes_on_the_results": {"notes": ["Spin–orbit coupling doesn't change the gap in r²SCAN on this structure, and so is taken not to change HSE06's."], "on_the_method": {"known_error": "In our tests on crystals other than halides to which it gave 4 to 6 eV, HSE06 missed 14 measured band gaps by 0.4 eV on average, nearly always too narrow, and 28 edges of absorption by as much, either way."}}, "run_times": {"this_property": ["HSE06 single point with band energies (22 atoms, 24 k-points, bands at 5 k-points): 13 s on 16 vCPUs (Intel Xeon).", "r²SCAN single point, 2 runs (22 atoms): 8 s (48 k-points) and 18 s (160 k-points) on 4 vCPUs (AMD EPYC).", "r²SCAN single point with band energies (22 atoms, 48 k-points, bands at 72 k-points): 10 s on 16 vCPUs (AMD EPYC).", "r²SCAN single point with band energies, 2 runs (22 atoms, 48 k-points): 10 s (bands at 7 k-points) and 12 s (bands at 15 k-points) on 4 vCPUs (AMD EPYC).", "r²SCAN+SOC single point with band energies (22 atoms, 48 k-points, with a search for the band edges over many further k-points): 9 s on 16 vCPUs (AMD EPYC).", "Together these used 12 vCPU-minutes.", "Of these, the runs added for a study of the band edges with spin–orbit coupling (methods run: r²SCAN, r²SCAN+SOC) used 8.3 vCPU-minutes.", "A calculation may also rest on runs that weren't added for it."]}}